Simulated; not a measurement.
{"formula": "Sc2OBr2", "space_group": "C2/m", "property": "magnetic ground state among collinear orders", "method": {"name": "r²SCAN+rVV10", "program": "dft", "known_error": "On insulators without a U in our tests, it told rightly whether a magnet has a net moment or is an antiferromagnet in 124 of 135, missed measured ordered moments by 0.4 μB on average, and gave an order to 9 of 22 that really have none. Its competing phases and elements may have used any of our builds. Put on one zero, their energies agreed within 0.13 meV per atom in nine of ten, but about one magnetic run in fifty ended in another state."}, "notes": ["The moments are spins alone, and a site's is that within a sphere whose radius is about 0.4 of its atom's shortest bond.", "A label such as Sc1 counts that element's sites, in the structure's order."], "caution": "Some of these results are doubtful; see the notes after them.", "values": {"magnetic_order": "ferrimagnetic", "kind_of_order_is_decided_in_this_method": false, "net_moment_μB_per_formula_unit": 0.0, "site_moments_μB": {"Sc1": 0.06, "Sc2": -0.07}, "list_of_orders": [{"order": "weak moments", "energy_meV_per_magnetic_atom": -28}, {"order": "spins opposed in half of the Sc1–Sc1 pairs at 3.43 Å, half at 6.03 Å and all at 6.35 Å", "energy_meV_per_magnetic_atom": -15.8}, {"order": "spins opposed in half of the Sc1–Sc1 pairs at 3.43 Å, half at 6.03 Å and none at 6.35 Å", "energy_meV_per_magnetic_atom": -15.6}, {"order": "spins opposed in none of the Sc1–Sc1 pairs at 3.43 Å and all at 6.03 Å (0.2 μB on Sc)", "energy_meV_per_magnetic_atom": -3.0}, {"order": "parallel spins (0.2 μB on Sc)", "energy_meV_per_magnetic_atom": 0}]}, "structure": {"cell": {"a": 18.971, "b": 3.622, "c": 6.331, "beta": 96.26}, "sites": [["Sc", "4i", 0.1806, 0, 0.3821], ["Sc", "4i", 0.3176, 0, 0.0867], ["O", "4i", 0.2092, 0, 0.078], ["Br", "4i", 0.0913, 0, 0.6935], ["Br", "4i", 0.4178, 0, 0.7983]], "relaxed_in": "r²SCAN+rVV10", "starting_structure": "a calculated one from the Alexandria database"}, "ground_state": {"method": "r²SCAN+rVV10", "program": "dft", "energy_above_hull_meV_per_atom": 14}, "notes_on_the_results": {"notes": ["By their coarse meshes of k-points, the list's energies can be several meV off.", "The magnetic order is undecided, since a rougher run with opposed spins, which are slight within the atomic spheres, ended near or below parallel spins and wasn't followed up. The values are for the lowest of the other states. Spins are parallel out to 3.23 Å, and opposed in all of the Sc1–Sc2 pairs at 3.36 Å and in none of the Sc1–Sc1 pairs at 3.40 Å.", "This is the lowest state, but for one that is told of below, found from 13 collinear starts. The list's distances and energies, per Sc, are from rougher runs with fewer k-points, on the structure relaxed from parallel spins. With the two compared states relaxed and with the full k-points, the best other state whose large spins aren't parallel (spins opposed in half of the pairs at 3.43 Å, half at 6.03 Å and none at 6.35 Å) lies 10.5 meV per Sc higher. The list leaves out further states, from −0.5 up. In the list, the states at −3.0 and 0 are metals. One rougher run, whose opposed spins are slight within the atomic spheres, ended 28 meV per Sc below parallel spins, and isn't counted among the other states. So parallel spins may lead by less or not at all.", "In r²SCAN+rVV10, a gap as narrow as this crystal's is often half the real one, or less."]}}